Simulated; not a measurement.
{"material": "amorphous Ge₃₀Sb₁₃Se₄₄.₅S₁₂.₅", "family": "chalcogenide glasses", "design": {"Ge": 30, "As": 0, "Sb": 13, "Si": 0, "Ga": 0, "chalcogens": {"Se": 78, "S": 22}}, "nominal_atomic_percent": {"Ge": 30, "Sb": 13, "Se": 44.46, "S": 12.54}, "method": "A learned potential (a NEP fitted to r²SCAN-D3) cooled 16 melts of about 400 atoms from 1400 K at 0.5 K/ps in LAMMPS. The melts were cooled under 0.1 GPa, which was then released. The densities and neighbours are the potential's, at 300 K, over the 16 that stayed amorphous. The mean coordination counts an atom's neighbours, which lie within 1.18 times the sum of the covalent radii. The neighbours are counted in the same way. The rest are means over small cells, which the potential quenched faster. r²SCAN-D3 in the DFT code relaxed the atoms without spin, in a cell whose volume the potential had set, and HSE06 was run on the result. A gap lies between a cell's highest filled and lowest empty levels at Γ. The gap without tail states leaves about four orbitals per hundred atoms out of each band. The formation energy is from the elements' crystals, with no correction. The quench is many orders of magnitude faster than any real melt's, and the glass has no hydrogen or pores, so a deposited film may be denser or lighter. This composition may crystallise or unmix when it is really melted. In tests r²SCAN-D3 lowered the potential's resting cells by 20 to 75 meV/atom, so the potential's structures are approximate.", "check_against_measurements": {"summary": "This method's density was compared with 44 bulk chalcogenide glasses. It was 5% low on average and 12% low at worst, and a change between any two was off by 4.4% (root mean square). Between like glasses of one series it did no better than keeping the volume of an atom constant. The error follows the composition, for a reason that is unchecked. Ge–As–Se glasses with at most 25% Ge and at least 60% Se were 6 to 10% too light and GeS₂ 12%, while selenides with 33 to 40% Ge were within 2%, glasses with Ga within about 3%, and tellurides 0 to 5% too light. The number density is the same quantity over the known mean mass, so it has the same errors. No deposited film was compared, and nor was any gap, formation energy or coordination number.", "properties": {"density": {"bar": "met", "least_change_taken_as_resolved": "13%"}, "number density": {"bar": "met", "least_change_taken_as_resolved": "13%"}}}, "density_g_per_cm3": {"mean": 4.42, "standard_error": 0.012}, "atoms_per_nm3": {"mean": 34.678, "standard_error": 0.092}, "mean_coordination": {"mean": 2.799, "standard_error": 0.005}, "formation_energy_ev_per_atom": {"mean": -0.175, "standard_error": 0.002}, "r2scan_gap_ev": {"mean": 0.885, "standard_error": 0.085}, "r2scan_gap_without_tail_states_ev": {"mean": 1.558, "standard_error": 0.03}, "hse06_gap_ev": {"mean": 1.252, "standard_error": 0.093}, "hse06_gap_without_tail_states_ev": {"mean": 1.98, "standard_error": 0.036}, "each_glass_density_g_per_cm3": [4.448, 4.443, 4.365, 4.404, 4.348, 4.417, 4.361, 4.494, 4.46, 4.499, 4.417, 4.429, 4.476, 4.383, 4.374, 4.4], "neighbours": {"Ge": {"Ge": {"number": 0.371, "distance_angstrom": 2.553}, "Sb": {"number": 0.125, "distance_angstrom": 2.744}, "S": {"number": 0.71, "distance_angstrom": 2.296}, "Se": {"number": 2.48, "distance_angstrom": 2.453}}, "Sb": {"Ge": {"number": 0.288, "distance_angstrom": 2.744}, "Sb": {"number": 0.329, "distance_angstrom": 2.951}, "S": {"number": 0.46, "distance_angstrom": 2.516}, "Se": {"number": 2.064, "distance_angstrom": 2.688}}, "S": {"Ge": {"number": 1.7, "distance_angstrom": 2.296}, "Sb": {"number": 0.478, "distance_angstrom": 2.516}}, "Se": {"Ge": {"number": 1.673, "distance_angstrom": 2.453}, "Sb": {"number": 0.604, "distance_angstrom": 2.688}}}, "small_cells": {"asked": 6, "relaxed": 6, "with_hse06": 6, "whose_relaxation_ended_early": 0, "with_crystalline_order": 0}, "run_times": ["a learned potential's quench at 0.5 K/ps in LAMMPS, 4 melts to a run, 4 runs (399 to 400 atoms): 6,016 to 7,805 s each on 4 vCPUs (AMD EPYC).", "a learned potential's quench of 6 small cells in LAMMPS (79 atoms): 292 s on 4 vCPUs (AMD EPYC).", "r²SCAN-D3 relaxation, 6 runs (78 to 82 atoms): 146 to 505 s each on 16 vCPUs (AMD EPYC).", "r²SCAN-D3 single point, 6 runs (78 to 82 atoms): 10 to 22 s each on 16 vCPUs (AMD EPYC, Intel Xeon).", "HSE06 single point, 6 runs (78 to 82 atoms): 27 to 70 s each on 16 vCPUs (AMD EPYC, Intel Xeon)."]}